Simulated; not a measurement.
{"material": "amorphous Pr₂Si₂O₇ on GaP", "family": "amorphous insulators on silicon, germanium and other cubic channels", "design": {"channel": "GaP", "host": "Pr", "guest": "Si", "share": 0.5, "nitrogen": 0}, "what": "one cell of amorphous Pr₂Si₂O₇", "formula": "Pr18O63Si18", "method": "Quenched from the melt with the learned potential PET-MAD, which also gave the vibrations, and relaxed with its cell in r²SCAN (our DFT code). The gap with vibrations is from one snapshot, so its difference from the gap at rest is noisy. A gap is at Γ. It passes over one filled level for every 20 anions, and up to as many empty ones that are spread over fewer than ten atoms. The optical permittivity is from r²SCAN in VASP.", "check_against_measurements": {"summary": "This method failed its check, against internal photoemission from one group on 12 channels and photoemission from seven groups on silicon. Between channels, a change in the insulator's conduction edge over the channel's valence edge was 0.68 eV off (root mean square), where 0.5 was allowed and predicting no change gives 0.70. A change of insulator was 0.69 eV off for electrons, against 0.64, and 0.87 for holes, against 0.92. Without silica, both were about twice as far off as predicting no change. Against internal photoemission, the conduction edges of insulators other than silica lay 0.5 eV too low on silicon, on average, and 0.5 eV too high on germanium. Barriers for holes were 0.7 eV too high on average, and Al₂O₃'s and HfO₂'s on silicon 0.9 to 2.3 eV too high. Nine of the alloy channels weren't compared, SiGe among them. The channel's gap, which the barrier for electrons subtracts, is unchecked, as are the density, the permittivity and the bonds.", "properties": {}}, "known_limit": "Where our DFT code holds a lanthanide's 4f shell in the core, it uses pslibrary's PAW files with an added f projector. That projector was set by agreement with VASP, so a repeat in VASP isn't wholly independent.", "caveats": ["The learned potential treated Pr as La. DFT has Pr with its 4f shell in the core, so the edges leave out any 4f levels.", "By our own rule, a cell is partly crystallised if its cations' strongest Bragg peak is over half a perfect crystal's. Glassy ones have 0.15 to 0.4 of it, and some lie between.", "The hybrid's gaps of these glasses can miss those of real films by about 2 eV either way. Silica's is 9.9 eV against a measured 8.9 (Afanas'ev and Stesmans, 2000)."], "quench_ps": 13.8, "partly_crystallised": false, "density_g_cm3": 4.51, "optical_permittivity_zz": 3.13, "gap_ev": {"r2scan": 4.727, "hse06": 5.753, "dielectric_dependent_pbe0": 7.143, "dielectric_dependent_pbe0_with_vibrations": 6.869}, "cations": {"Pr": {"anions_around": 7.167, "median_bond_angstrom": 2.491}, "Si": {"anions_around": 4.0, "median_bond_angstrom": 1.628}}, "largest_force_left_ev_angstrom": 0.055, "structure_from_learned_potential": {"lattice_angstrom": [[11.576, 0.0, 0.0], [0.0, 11.576, 0.0], [0.0, 0.0, 11.576]], "sites_fractional": [["Pr", 0.3068, 0.462, 0.9571], ["Pr", 0.3747, 0.8776, 0.0809], ["Pr", 0.783, 0.0817, 0.4477], ["Si", 0.2347, 0.7215, 0.8537], ["Si", 0.9003, 0.4579, 0.1803], ["O", 0.2127, 0.107, 0.4862], ["O", 0.3719, 0.6823, 0.8401], ["Pr", 0.2682, 0.9279, 0.6025], ["O", 0.3339, 0.3608, 0.3643], ["O", 0.8434, 0.2668, 0.7308], ["O", 0.9323, 0.9346, 0.852], ["O", 0.0122, 0.9577, 0.0555], ["O", 0.3356, 0.6437, 0.08], ["Pr", 0.1457, 0.0054, 0.8744], ["O", 0.5135, 0.8256, 0.9514], ["O", 0.0935, 0.0055, 0.6761], ["O", 0.2557, 0.8097, 0.231], ["O", 0.5196, 0.7956, 0.7142], ["Si", 0.744, 0.3187, 0.0239], ["O", 0.776, 0.9726, 0.0089], ["Si", 0.8989, 0.9071, 0.9881], ["O", 0.6172, 0.2376, 0.4785], ["Pr", 0.0162, 0.1952, 0.6454], ["O", 0.7559, 0.3984, 0.9051], ["Si", 0.3242, 0.5769, 0.2012], ["O", 0.1889, 0.5417, 0.218], ["Si", 0.0911, 0.2964, 0.8734], ["Si", 0.9588, 0.9194, 0.3175], ["O", 0.4343, 0.0078, 0.4923], ["O", 0.6096, 0.8783, 0.524], ["O", 0.2665, 0.7818, 0.4653], ["O", 0.1356, 0.1955, 0.2874], ["O", 0.1638, 0.6094, 0.9007], ["O", 0.3349, 0.2411, 0.1739], ["O", 0.6076, 0.6404, 0.855], ["Si", 0.6179, 0.888, 0.6672], ["Si", 0.3292, 0.7702, 0.3444], ["O", 0.8902, 0.7678, 0.005], ["O", 0.6117, 0.007, 0.3369], ["O", 0.4032, 0.4581, 0.1717], ["Si", 0.6414, 0.2998, 0.356], ["O", 0.7409, 0.8305, 0.7], ["O", 0.7327, 0.635, 0.4376], ["O", 0.7102, 0.4497, 0.6869], ["Pr", 0.9418, 0.8695, 0.6599], ["Pr", 0.0234, 0.1681, 0.1184], ["Si", 0.264, 0.3257, 0.6932], ["O", 0.8722, 0.0155, 0.2623], ["Pr", 0.0872, 0.7135, 0.1019], ["O", 0.1752, 0.7612, 0.7328], ["O", 0.454, 0.8439, 0.3376], ["Pr", 0.4072, 0.2041, 0.4782], ["O", 0.1425, 0.3428, 0.9926], ["O", 0.0841, 0.9811, 0.3411], ["O", 0.1809, 0.3413, 0.5816], ["O", 0.3837, 0.2579, 0.6669], ["O", 0.7784, 0.4211, 0.1172], ["Si", 0.1082, 0.1098, 0.3931], ["Si", 0.4018, 0.3387, 0.2452], ["Si", 0.7159, 0.556, 0.3234], ["O", 0.9895, 0.3581, 0.2072], ["O", 0.8544, 0.5103, 0.3064], ["O", 0.7438, 0.2294, 0.2945], ["O", 0.9062, 0.8855, 0.4469], ["O", 0.6807, 0.6218, 0.2067], ["Pr", 0.941, 0.6689, 0.4226], ["Si", 0.5273, 0.9333, 0.4194], ["Pr", 0.7473, 0.6264, 0.0218], ["O", 0.4635, 0.0716, 0.0682], ["O", 0.1952, 0.2381, 0.7858], ["O", 0.3747, 0.6374, 0.3164], ["O", 0.2195, 0.821, 0.9544], ["O", 0.0187, 0.1772, 0.8933], ["O", 0.8337, 0.2117, 0.0361], ["O", 0.8555, 0.0524, 0.6359], ["O", 0.621, 0.2625, 0.0486], ["O", 0.6062, 0.014, 0.7211], ["O", 0.6356, 0.2461, 0.7919], ["Pr", 0.6739, 0.0919, 0.1457], ["Pr", 0.7061, 0.6319, 0.6436], ["Pr", 0.783, 0.0895, 0.8187], ["Si", 0.3543, 0.1627, 0.0597], ["O", 0.0341, 0.3891, 0.787], ["O", 0.9405, 0.5671, 0.1044], ["O", 0.07, 0.5381, 0.484], ["O", 0.6458, 0.44, 0.3592], ["O", 0.3747, 0.2545, 0.9556], ["O", 0.3276, 0.9982, 0.7811], ["Pr", 0.1319, 0.3949, 0.3623], ["Pr", 0.0928, 0.549, 0.6832], ["O", 0.2421, 0.0785, 0.0452], ["Pr", 0.4657, 0.1369, 0.8161], ["O", 0.9886, 0.1619, 0.4513], ["Si", 0.5054, 0.7363, 0.8459], ["Si", 0.7338, 0.3439, 0.7712], ["O", 0.281, 0.4486, 0.7558], ["O", 0.9129, 0.6626, 0.6282], ["O", 0.9815, 0.7942, 0.2581], ["O", 0.5215, 0.2747, 0.2808]]}, "structure_after_r2scan": {"lattice_angstrom": [[11.32, 0.195, -0.522], [0.195, 11.499, 0.202], [-0.522, 0.202, 11.488]], "sites_fractional": [["Pr", 0.2804, 0.4439, 0.9923], ["Pr", 0.385, 0.86, 0.0836], ["Pr", 0.7979, 0.0743, 0.4359], ["Si", 0.2252, 0.7187, 0.8587], ["Si", 0.8927, 0.4622, 0.1704], ["O", 0.213, 0.1027, 0.5181], ["O", 0.3668, 0.6954, 0.8421], ["Pr", 0.2869, 0.936, 0.6251], ["O", 0.364, 0.3371, 0.3935], ["O", 0.8308, 0.2679, 0.6847], ["O", 0.9354, 0.9361, 0.8521], ["O", 0.0126, 0.9651, 0.0616], ["O", 0.3577, 0.6453, 0.0926], ["Pr", 0.144, 0.0134, 0.8869], ["O", 0.5392, 0.8007, 0.965], ["O", 0.1029, 0.9961, 0.6869], ["O", 0.247, 0.8044, 0.2249], ["O", 0.501, 0.8189, 0.7179], ["Si", 0.7489, 0.3135, 0.0004], ["O", 0.7691, 0.9919, 0.9875], ["Si", 0.8957, 0.9196, 0.9858], ["O", 0.6626, 0.2402, 0.4738], ["Pr", 0.0178, 0.1893, 0.6378], ["O", 0.7608, 0.369, 0.87], ["Si", 0.3396, 0.5789, 0.2143], ["O", 0.2011, 0.5387, 0.2098], ["Si", 0.0613, 0.2934, 0.8706], ["Si", 0.9744, 0.9175, 0.3179], ["O", 0.4423, 0.0285, 0.4734], ["O", 0.5982, 0.8659, 0.5241], ["O", 0.2864, 0.8044, 0.4715], ["O", 0.152, 0.2048, 0.3086], ["O", 0.1615, 0.6061, 0.9105], ["O", 0.3274, 0.2495, 0.1782], ["O", 0.6074, 0.6395, 0.8322], ["Si", 0.6083, 0.8953, 0.6658], ["Si", 0.3289, 0.7786, 0.3475], ["O", 0.8815, 0.7822, 0.0123], ["O", 0.6236, 0.9993, 0.333], ["O", 0.4125, 0.4524, 0.1995], ["Si", 0.6595, 0.2979, 0.3435], ["O", 0.7353, 0.837, 0.7128], ["O", 0.7171, 0.6357, 0.4221], ["O", 0.681, 0.4574, 0.6554], ["Pr", 0.9513, 0.8603, 0.6688], ["Pr", 0.0378, 0.1678, 0.1332], ["Si", 0.255, 0.3176, 0.7167], ["O", 0.8727, 0.0075, 0.2545], ["Pr", 0.0832, 0.7178, 0.1037], ["O", 0.1568, 0.7519, 0.7304], ["O", 0.449, 0.8556, 0.3211], ["Pr", 0.4794, 0.2092, 0.542], ["O", 0.1138, 0.3244, 1.0], ["O", 0.097, 0.9895, 0.3342], ["O", 0.1693, 0.3478, 0.5969], ["O", 0.3724, 0.241, 0.7004], ["O", 0.7707, 0.4268, 0.0861], ["Si", 0.12, 0.1103, 0.405], ["Si", 0.4103, 0.3249, 0.2666], ["Si", 0.6985, 0.5597, 0.3062], ["O", 0.9917, 0.366, 0.2156], ["O", 0.8394, 0.5169, 0.2891], ["O", 0.7613, 0.2318, 0.2814], ["O", 0.9305, 0.8839, 0.4495], ["O", 0.6487, 0.6314, 0.1901], ["Pr", 0.9249, 0.6701, 0.4151], ["Si", 0.5268, 0.9409, 0.4087], ["Pr", 0.7276, 0.6536, 0.0156], ["O", 0.4667, 0.0667, 0.0823], ["O", 0.1735, 0.2327, 0.7976], ["O", 0.3779, 0.6405, 0.3364], ["O", 0.2092, 0.8183, 0.9563], ["O", 0.9886, 0.1737, 0.8722], ["O", 0.8454, 0.2142, 0.0503], ["O", 0.8605, 0.0438, 0.6288], ["O", 0.6253, 0.2462, 0.0025], ["O", 0.5881, 0.0288, 0.6976], ["O", 0.6166, 0.2468, 0.7363], ["Pr", 0.6877, 0.0922, 0.1439], ["Pr", 0.6989, 0.6444, 0.6259], ["Pr", 0.7862, 0.0962, 0.795], ["Si", 0.3499, 0.1576, 0.0758], ["O", 0.0112, 0.3974, 0.7836], ["O", 0.9334, 0.5741, 0.0993], ["O", 0.0722, 0.5447, 0.4751], ["O", 0.6399, 0.4377, 0.3391], ["O", 0.3603, 0.2477, 0.9654], ["O", 0.3407, 0.9959, 0.8253], ["Pr", 0.1505, 0.401, 0.368], ["Pr", 0.0913, 0.5433, 0.6796], ["O", 0.2361, 0.076, 0.0687], ["Pr", 0.4836, 0.1375, 0.8566], ["O", 0.9899, 0.1557, 0.443], ["Si", 0.5039, 0.7382, 0.8427], ["Si", 0.7209, 0.3422, 0.7298], ["O", 0.2735, 0.4366, 0.7854], ["O", 0.9056, 0.6612, 0.6214], ["O", 0.9915, 0.791, 0.2638], ["O", 0.5364, 0.2547, 0.2725]]}, "run_times": ["r²SCAN and HSE06 on the channel's crystal in our DFT code (8 atoms): 15 s on 16 vCPUs (AMD EPYC).", "melt, quench and vibrations of the glass with PET-MAD, 6 runs (99 atoms): 2,233 to 3,428 s each on 4 vCPUs (AMD EPYC).", "r²SCAN relaxation of the glass in our DFT code, 6 runs (99 atoms): 174 to 683 s each on 16 vCPUs (AMD EPYC, Intel Xeon).", "levels of the glass in our DFT code, once with HSE06 and twice with dielectric-dependent PBE0, 6 runs (99 atoms): 172 to 386 s each on 16 vCPUs (AMD EPYC, Intel Xeon).", "melt and quench of the insulator on the channel with PET-MAD, 10 runs (221 atoms): 524 to 1,483 s each on 16 vCPUs (AMD EPYC, Intel Xeon).", "r²SCAN relaxation of the stack in our DFT code, 10 runs (221 atoms): 180 to 525 s each on 16 vCPUs (AMD EPYC, Intel Xeon)."]}